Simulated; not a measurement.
{"formula": "RbSb2Po4", "space_group": "P-1", "property": "self-trapping of a carrier as a small polaron", "of": {"carrier": "electron"}, "method": {"name": "r²SCAN+rVV10 supercell at one k-point, searched from several distortions in PBEsol, with the carrier's self-interaction avoided by taking its energy from an orbital of the distorted, neutral cell and its forces from a run with a twentieth of it", "program": "VASP 6.6.1, with our DFT code for the permittivities", "known_error": "In 34 cases in oxides and halides, of which only three were free holes, it agreed with measurement on whether a carrier traps itself."}, "notes": ["A starting distortion around a single atom was calculated for Sb, and for no other element.", "Only a few of the crystal's bonds and sites were distorted, so a trap elsewhere isn't ruled out.", "The values leave out spin–orbit coupling.", "The remaining notes are on the crystal's structure and ground state.", "Nearly all the compounds of Po from which the hull is built are copies of like elements' compounds, so a missing competing phase is likelier than usual.", "The ground state's band edges weren't searched for again with spin–orbit coupling, so its gap with that may be too wide. The ground state's two gaps alone don't show whether spin–orbit coupling has inverted the bands.", "Without spin–orbit coupling, the gap in r²SCAN+rVV10 of a compound of Pb, Bi or Po can be far wider than the real one, as it is in PbTe and Bi₂Te₃."], "values": {"trapping_energy_eV": 0.0}, "structure": {"cell": {"a": 7.032, "b": 7.656, "c": 10.478, "alpha": 79.26, "beta": 83.03, "gamma": 74.39}, "sites": [["Rb", "2i", 0.1681, 0.1928, 0.0564], ["Sb", "2i", 0.1523, 0.2013, 0.5275], ["Sb", "2i", 0.4591, 0.6063, 0.6516], ["Po", "2i", 0.0883, 0.4925, 0.7103], ["Po", "2i", 0.2341, 0.8636, 0.3738], ["Po", "2i", 0.3374, 0.9441, 0.7648], ["Po", "2i", 0.3815, 0.6213, 0.0971]], "relaxed_in": "r²SCAN+rVV10", "starting_structure": "a guess, made by putting other elements into another crystal's structure, with its cell estimated from like compounds, by learned potentials and a fit to DFT's volumes"}, "ground_state": {"method": "r²SCAN+rVV10", "program": "our DFT code", "energy_above_hull_meV_per_atom": 18, "magnetic_order": "none"}, "notes_on_the_results": {"notes": ["The supercell has 56 atoms, and its images lie 13.3 Å apart. In that cell, at one mean-value k-point, away from Γ, VASP relaxed five starting distortions with PBEsol, in which none bound the electron, and then the likeliest of them with r²SCAN+rVV10. In r²SCAN+rVV10, at that k-point, the undistorted cell's lowest empty orbital is 65% on Po and 30% on Sb, counting only what lies within spheres about the atoms, which would miss much of it if it is s-like.", "No self-trapped electron was found. From the likeliest starting structure it spread too far to count as localised in both functionals, even when the forces that it exerts on the atoms were artificially increased. So the trapping energy is given as 0. A large polaron, wider than the cell, isn't ruled out."]}, "run_times": {"this_property": ["Our DFT code, r²SCAN single point (14 atoms, 18 k-points): 34 s on 4 vCPUs (Intel Xeon).", "Our DFT code, r²SCAN single point (14 atoms, 90 k-points): 42 s on 16 vCPUs (Intel Xeon).", "Our DFT code, r²SCAN single point with band energies, 4 runs (14 atoms, 48 k-points): from 24 s (bands at 75 k-points) to 89 s (bands at 146 k-points) on 16 vCPUs, summing to 2.9 min.", "Our DFT code, r²SCAN DFPT Γ-point phonons, permittivity and Born charges with their ground state (14 atoms, 90 k-points): 1.8 h on 32 vCPUs (Intel Xeon).", "Our DFT code, r²SCAN DFPT Γ-point phonons with their ground state (14 atoms, 315 k-points): 9.4 h on 16 vCPUs (Intel Xeon)."]}}